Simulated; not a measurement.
{"formula": "Ce2Fe17N3", "space_group": "R-3m", "property": "electric field gradients and quadrupole couplings", "method": {"name": "r²SCAN", "program": "dft", "known_error": "In our tests on 74 crystals, none a known magnet or with a U, 83 quadrupole couplings lay typically 10% from the measured ones, but small ones can be far off, and in four salts with nearly degenerate d orbitals Fe's Mössbauer splittings were mostly 1.6 to 3 times too large."}, "notes": ["The gradients are for atoms at rest. Vzz is the tensor's principal value of largest size. A coupling is the size of eQVzz/h, for the isotope's tabulated quadrupole moment Q (Stone, IAEA, INDC(NDS)-0833, 2021). A site's number counts its element's sites in the structure's order.", "Spin–orbit coupling is left out, which can move the gradients at and beside Ce. In our tests it moved some heavy elements' by next to nothing, and Bi's in Bi₂Se₃ by over half.", "The gradients are those of the magnetic state, whose order, uneven filling of the orbitals or slight distortion can give a site a gradient or an asymmetry that the structure's symmetry forbids. Where it makes a site's atoms differ, the largest is given. An NQR line leaves out the hyperfine field of that order, which would split it.", "The remaining notes are on the crystal's structure and ground state.", "r²SCAN leaves the 4f electron of trivalent Ce at the Fermi level, which can make an insulator a metal. A partly filled 4f shell has several states in r²SCAN, and a calculation can end in one that is up to 0.1 eV per atom above the lowest.", "r²SCAN can give a metal moments that are too large, or that the real one lacks, and can choose the wrong order.", "r²SCAN puts the magnetic metals Cr, Fe and Co too low in energy beside many of their compounds, so this crystal's energy above the hull may be too high."], "caution": "Some of these results are doubtful; see the notes after them.", "values": {"sites": {"Ce": {"Vzz_1e21_V_per_m2": null}, "Fe1": {"Vzz_1e21_V_per_m2": 0.59, "asymmetry": 0.0}, "Fe2": {"Vzz_1e21_V_per_m2": 5.12, "asymmetry": 0.21}, "Fe3": {"Vzz_1e21_V_per_m2": 1.52, "asymmetry": 0.99}, "Fe4": {"Vzz_1e21_V_per_m2": 4.92, "asymmetry": 0.45}, "N": {"Vzz_1e21_V_per_m2": -2.67, "asymmetry": 0.12, "Vzz_axis": "at right angles to c", "isotope": "14N", "quadrupole_coupling_size_MHz": 1.32, "highest_NQR_line_MHz": 1.03}}}, "structure": {"cell": {"a": 8.753, "c": 12.635}, "sites": [["Ce", "6c", 0, 0, 0.3427], ["Fe", "6c", 0, 0, 0.0954], ["Fe", "9d", 0.5, 0, 0.5], ["Fe", "18f", 0.2814, 0, 0], ["Fe", "18h", 0.1619, 0.8381, 0.18], ["N", "9e", 0.5, 0, 0]], "relaxed_in": "r²SCAN", "starting_structure": "a calculated one from the Materials Project"}, "ground_state": {"method": "r²SCAN", "program": "dft", "energy_above_hull_meV_per_atom": 105, "magnetic_order": "ferrimagnetic"}, "notes_on_the_results": {"notes": ["In 10²¹ V/m², Vzz comes out as +15.0 (asymmetry 0.00) at Ce. That isn't given as a value, since the f shell may be partly filled, and this calculation can't be relied on for which of its orbitals are filled.", "Among the atoms of N, Vzz lies along 3 different directions.", "By Löwdin's projections, N's p orbital along the axis of Vzz holds 1.48 electrons, and the two across it 1.42 each on average. These counts move charge from anions to cations, so they compare only between sites with like neighbours, and to about 0.03 electron. In our tests an imbalance of under 0.2 electron followed the gradient poorly.", "At Fe1, Fe2, Fe3 and Fe4, a coarser mesh of k-points may change the gradient by up to a quarter, or by 0.04 × 10²¹ V/m² where it is small.", "Where the asymmetry is near 1, Vzz's sign and axis say little."]}, "run_times": {"this_property": ["r²SCAN single point with electric field gradients, 2 runs (22 atoms, spin-polarised): 48 s (400 k-points) and 1.8 min (864 k-points) on 16 vCPUs (AMD EPYC).", "r²SCAN single point (22 atoms, 400 k-points, spin-polarised): 80 s on 16 vCPUs (AMD EPYC).", "Together these used 63 vCPU-minutes."]}}